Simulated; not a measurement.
{"formula": "Rb2SrPaSe4", "space_group": "P2/m", "property": "magnetic ground state among collinear orders", "method": {"name": "r²SCAN+rVV10", "program": "dft", "known_error": "On compounds of Ce, Yb and the actinides in our tests, it told rightly whether a magnet has a net moment or is an antiferromagnet in 29 of 41, and gave moments to 30 of 43 that have no magnetic order. Its competing phases and elements may have used any of our builds. Put on one zero, their energies agreed within 0.13 meV per atom in nine of ten, but about one magnetic run in fifty ended in another state."}, "notes": ["The moments are spins alone, and a site's is that within a sphere whose radius is about 0.4 of its atom's shortest bond.", "The values with spin–orbit coupling rest on a further run, with no atom moved and the spins started along c. All the others leave it out.", "Few compounds of Pa have been made, so a missing competing phase is likelier than usual.", "A partly filled 5f shell has several states in r²SCAN, and a calculation can end in one that is up to 0.1 eV per atom above the lowest, with another gap and another ranking of the magnetic orders.", "The moments on protactinium are the spins alone, without the orbital moment, which opposes the spin and is usually as large or larger. The real moments on protactinium, and their order, may be quite different, or they may vanish.", "r²SCAN puts the filled 5f levels of protactinium too high and the empty ones too low, so the real gap may be much wider than r²SCAN's.", "With spin–orbit coupling a gap in r²SCAN+rVV10 is usually too narrow, so it needn't be nearer the real one than the gap without."], "caution": "Some of these results are doubtful; see the notes after them.", "values": {"magnetic_order": "antiferromagnetic", "kind_of_order_is_decided_in_this_method": true, "net_moment_μB_per_formula_unit": 0.0, "site_moments_μB": {"Pa": [0.98, -0.98]}, "with_spin_orbit": {"sizes_of_spin_moments_μB": {"Pa": 0.9}}, "without_it_on_the_same_k_points": {"sizes_of_spin_moments_μB": {"Pa": 0.98}}, "list_of_orders": [{"order": "the ground state's order (spins opposed in all of the Pa–Pa pairs at 4.35 Å, none at 7.65 Å and none at 8.26 Å)", "energy_meV_per_magnetic_atom": -172}, {"order": "spins opposed in all of the Pa–Pa pairs at 4.35 Å, none at 7.65 Å and all at 8.26 Å", "energy_meV_per_magnetic_atom": -172}, {"order": "spins opposed in all of the Pa–Pa pairs at 4.35 Å, all at 7.65 Å and none at 8.26 Å", "energy_meV_per_magnetic_atom": -172}, {"order": "spins opposed in all of the Pa–Pa pairs at 4.35 Å, all at 7.65 Å and all at 8.26 Å", "energy_meV_per_magnetic_atom": -172}, {"order": "parallel spins", "energy_meV_per_magnetic_atom": 0}]}, "structure": {"cell": {"a": 7.622, "b": 4.387, "c": 8.259, "beta": 107.69}, "sites": [["Rb", "1a", 0, 0, 0], ["Rb", "1e", 0.5, 0.5, 0], ["Sr", "1f", 0, 0.5, 0.5], ["Pa", "1g", 0.5, 0, 0.5], ["Se", "2m", 0.2585, 0, 0.7036], ["Se", "2n", 0.2841, 0.5, 0.2995]], "relaxed_in": "r²SCAN+rVV10", "starting_structure": "a calculated one from the Alexandria database"}, "ground_state": {"method": "r²SCAN+rVV10", "program": "dft", "energy_above_hull_meV_per_atom": 0}, "notes_on_the_results": {"notes": ["By their coarse meshes of k-points, the list's energies can be several meV off.", "Spins are opposed in all of the Pa–Pa pairs at 4.39 Å. The spins form alternating (010) layers, 4.4 Å apart.", "This is the lowest state found from nine collinear starts. The list's distances and energies, per Pa, are from rougher runs with fewer k-points, on the structure relaxed from parallel spins. With the two compared states relaxed and with the full k-points, this state lies 1.1 meV per Pa below parallel spins. The list leaves out further states, from +0.1 up.", "The list's differences are far larger than the final runs', so its states probably have other fillings of the orbitals, and those differences aren't couplings of the spins."]}}